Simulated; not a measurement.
{"formula": "InTe", "space_group": "I4/mcm", "property": "Bader charges", "method": {"name": "r²SCAN+rVV10, with Bader's analysis of the density", "program": "our DFT code", "known_error": "In our tests on over 100 crystals, our DFT code's and VASP's mean charges of an element differed by 0.01 e in the median, and by about 0.3 e at most, in perchlorates, where our DFT code's match a calculation with all the electrons."}, "notes": ["Sites are numbered by element in the order of the structure's list, and are given only where an element's atoms differ by 0.05 e or more.", "A Bader charge is not an oxidation state: in a salt it's usually smaller, and in an alloy it also counts how the atoms share the space.", "Our own script averages the atoms' charges, and gives any maximum of the density on a bond between two like atoms of a non-metal or metalloid to those atoms.", "Electrons between the atoms, as in an electride, count as an atom's unless the density has a maximum there.", "The values leave out spin–orbit coupling.", "The remaining notes are on the crystal's structure and ground state.", "A real form can lie above another if it is made at high pressure or temperature. DFT can also misrank two forms, as r²SCAN puts rutile above anatase, and hcp Co above bcc."], "caution": "The crystal's structure or ground state is in some doubt; see the notes after the results.", "structure": {"cell": {"a": 8.464, "c": 7.158}, "sites": [["In", "4a", 0, 0, 0.25], ["In", "4b", 0, 0.5, 0.25], ["Te", "8h", 0.1827, 0.6827, 0]], "relaxed_in": "r²SCAN+rVV10", "starting_structure": "a calculated one from the Materials Project"}, "values": {"mean_charges_e": {"In": 0.67, "Te": -0.67}, "charges_of_unlike_sites_e": {"In1": 0.54, "In2": 0.81}, "mean_basin_volumes_Å3": {"In": 25.0, "Te": 39.1}}, "ground_state": {"method": "r²SCAN+rVV10", "program": "our DFT code", "energy_above_hull_meV_per_atom": 67, "magnetic_order": "none"}, "notes_on_the_results": {"notes": ["The remaining notes are on the crystal's structure and ground state.", "The crystal lies 67 meV per atom above another structure of this formula, one built by analogy with a form of InSe, in space group R3m.", "The ground state's bands, in r²SCAN+rVV10, touch or overlap only slightly, and that functional can close a real gap."]}, "run_times": {"this_property": ["Our DFT code, r²SCAN+rVV10 single point with Bader charges (8 atoms, 7×7×7 k-mesh): 18 s on 4 vCPUs (AMD EPYC)."]}}